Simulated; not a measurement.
{"formula": "AuAsO4", "space_group": "C2/c", "property": "self-trapping of a carrier as a small polaron", "of": {"carrier": "hole"}, "method": {"name": "r²SCAN supercell at one k-point, searched from several distortions in PBEsol, with the carrier's self-interaction avoided by taking its energy from an orbital of the distorted, neutral cell and its forces from a run with a twentieth of it, and corrected for the cell's size", "program": "VASP 6.6.1, with our DFT code for the permittivities, and pydefect 0.10.1 for the correction", "known_error": "In 34 cases in oxides and halides, of which only three were free holes, it agreed with measurement on whether a carrier traps itself."}, "notes": ["The supercell has 48 atoms, and its images lie 9.8 Å apart. In that cell, at one mean-value k-point, away from Γ, VASP relaxed five starting distortions with PBEsol, and then with r²SCAN the two lowest that stayed localised. In r²SCAN, at that k-point, the undistorted cell's highest filled orbital is 69% on O and 30% on Au, counting only what lies within spheres about the atoms. The hole's level is the energy of the highest filled orbital of the distorted, neutral cell.", "The remaining notes are on the crystal's structure and ground state.", "In our tests on compounds of Rh, Ir, Pd, Pt or Au with oxygen or a halogen, the gap in r²SCAN was typically 30 to 50% narrower than HSE06's, which may itself be too wide."], "caution": "Some of these results are doubtful; see the notes after them.", "values": {"trapping_energy_eV": null}, "structure": {"cell": {"a": 8.031, "b": 5.879, "c": 7.849, "beta": 96.33}, "sites": [["Au", "4c", 0.25, 0.25, 0], ["As", "4e", 0, 0.0658, 0.25], ["O", "8f", 0.0212, 0.2291, 0.0743], ["O", "8f", 0.1808, 0.0861, 0.7826]], "relaxed_in": "r²SCAN", "starting_structure": "a calculated one from the Materials Project"}, "ground_state": {"method": "r²SCAN", "program": "our DFT code", "energy_above_hull_meV_per_atom": 0, "magnetic_order": "none"}, "notes_on_the_results": {"notes": ["The numbers below aren't settled, and the hole may not be trapped at all, since it is spread over many atoms, and bound only by the correction for the cell's size.", "The hole traps itself, and gains 0.16 eV over a free one at the valence-band top. Its level lies 0.56 eV above that edge, and the distortion costs 0.40 eV of that.", "20% of its orbital is on one O, with 26% in all on two Au and 34% in all on three more O, up to 5.0 Å away. The first O's bond to As, of 1.71 Å, lengthens by 0.04 Å, and its bond to Au, of 1.99 Å, shortens by 0.04 Å.", "These energies already include pydefect's correction for the cell's small size, mostly for the ions' polarisation beyond it. It lowers the hole's energy by 0.19 eV and deepens its level by 0.37 eV, but those parts depend on the supercell, and only the totals belong to the crystal. The correction uses a high-frequency permittivity of 3.4 to 4.5 by axis, and a static permittivity of 5.1 to 6.9 by axis.", "Other starting structures left the hole on and around one Au (one with 4 O neighbours), 0.05 eV higher (too little to tell which is truly lower). Spin–orbit coupling is left out, which on Au could change the trapping energy by a tenth of an eV or more.", "Hopping barrier: not settled, since at a hop's midpoint the carrier spreads too far for this cell to show whether it is still bound."]}, "run_times": {"this_property": ["Our DFT code, r²SCAN single point (12 atoms, 48 k-points): 9 s on 4 vCPUs (AMD EPYC).", "Our DFT code, r²SCAN DFPT Γ-point phonons, permittivity and Born charges with their ground state (12 atoms, 96 k-points, further k-points of its own for the field's response): 31 s on 16 vCPUs (AMD EPYC).", "pydefect, finite-size charge corrections, 10 runs: 2 to 3 s each on 4 vCPUs (Intel Xeon), summing to 21 s."]}}